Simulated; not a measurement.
{"material": "amorphous SiO₂/largely crystalline HfO₂ with an oxide layer of 50% Ba and 50% Mg, at 10.9×10¹⁴ cations/cm²", "family": "thinner and thicker dipole layers between amorphous silica and largely crystalline hafnia", "design": {"dopant": "Ba", "codopant": "Mg", "share": 50, "cations": 12}, "added_cations_1e14_per_cm2": {"Ba": 5.44, "Mg": 5.44}, "method": "Learned potentials made this structure. NEP89 quenched the two films, and PET-MAD relaxed them, and then, with every mass set to 25 u, melted the middle of the stack at 5000 K, held it at 3200 K for 4.5 ps, cooled it to 1400 K in 9 ps and then to 100 K, and relaxed it. r²SCAN at 500 eV (PAW, Γ point, dipole correction) then relaxed it for up to 12 steps, towards 0.12 eV/Å. Atoms tagged 0 stayed where the potentials put them, and those tagged 2 moved as one body. The undoped stacks' and crystalline oxides' values were calculated beforehand in the DFT code, with the same PAW files. A threshold shift is the vacuum step of a blank, which is the same stack with a layer of HfO₂, less this stack's. The blank's layer has as many cations as this one. What HSE06 adds to the blank is taken from a blank with eight. No cell was tested for whether bonds still join the silica to the hafnia.", "check_against_measurements": "At this dose the method failed its check. With La, Al and Y, mean shifts from the blank were 0.37 V off, where predicting no shift gives 0.29, though the three came out in the measured order. From the stack with no layer, which wasn't the check's zero, they were 0.20 V off. The measured values were interpolated or scaled from other doses, and the other elements and quantities are unchecked at this one. No measured shift was compared for Ba. Measured with Mg alone, in other stacks: −0.2 V (Ritzenthaler et al., ICICDT 2015) and −0.5 V (Sato et al., VLSI Symposium 2008), both at unknown doses.", "limits": "There is no silicon channel, gate metal or fixed charge, and the layer was put at the interface by hand. The potentials have no explicit long-range electrostatics. PET-MAD's energies favour large dipoles more than r²SCAN's do, so it probably exaggerates differences between layers. The slab's free faces can set its gap. The melt's height is fixed by an assumed volume for each oxide, which the added thickness mostly repeats.", "note": "This is one small glass. Its step scatters from glass to glass by 0.6 to 1.2 V, depending on the layer, so only the mean of many is a prediction. A state's shares are as the DFT code divides it among the atoms, and another division would give other shares.", "zero_of_the_shifts": "The blank only adds HfO₂ to HfO₂, which should shift nothing, yet its vacuum step lies 0.41 ± 0.05 V from that of the stack with no layer, for an unknown cause. So the zero of these shifts is unsure by about that much, and those from the blank were mostly more negative than the measured ones.", "threshold_shift_of_all_cells_V": {"mean": -1.386, "standard_error": 0.094, "cells": 127, "mean_from_the_stack_with_no_layer": -0.976}, "r2SCAN": {"vacuum_step_hafnia_less_silica_eV": -0.898, "slab_gap_eV": 3.567, "highest_filled_state_shares": {"O": 0.89, "Si": 0.0, "Hf": 0.01, "Ba": 0.08, "Mg": 0.02}, "lowest_empty_state_shares": {"O": 0.39, "Si": 0.0, "Hf": 0.61, "Ba": 0.0, "Mg": 0.0}, "threshold_shift_V": -0.338, "largest_force_left_eV_per_angstrom": 0.42, "dopants": {"Ba": {"effective_coordination_number": 4.9, "oxygen_bond_angstrom": 2.667, "share_of_its_oxygens_on_Si": 0.54, "share_of_its_oxygens_on_Hf": 0.42}, "Mg": {"effective_coordination_number": 4.38, "oxygen_bond_angstrom": 2.026, "share_of_its_oxygens_on_Si": 0.32, "share_of_its_oxygens_on_Hf": 0.68}}, "Si_O_Si_bridges": 43, "oxygens_on_one_Si": 10, "O_O_bonds": 0}, "structure_from_the_learned_potentials": {"cell_angstrom": [10.5, 10.5, 30.0], "elements": "O Si O O Si Si O O O O O Si O Si O Si O O Si O O O O Si Si O Si O Si O Si O O O Si Si O O Si O O O Si O Si O Si Si Si O O O Si Si O O O Si O O O O O O O Si O O O O O O O O O Hf Hf O O O O O O O O Hf O O O O O O O Hf O O O O O O Hf Hf O O O O Hf O Hf Hf O O O Hf Hf O O O O Hf O O O Hf O Hf O O O Hf Hf Hf O Hf O Hf O Hf Hf Hf Hf O O Hf O O O Ba O Mg O Mg O O O O O Ba Mg Mg O Ba Mg O Ba Mg Ba Ba", "tags": "100000110010011000101101101111001010101110010001001100001110001000001010212211122222122112221212211112211111122111121221112122222222221111221111111111111111111111111111", "positions_angstrom": [[8.372, 9.427, 9.657], [5.124, 1.172, 6.262], [5.323, 3.706, 8.6], [8.865, 1.651, 5.965], [7.66, 2.62, 6.484], [10.136, 1.412, 6.935], [7.943, 1.281, 12.491], [3.957, 0.313, 10.405], [8.237, 4.099, 6.232], [4.528, 6.225, 8.606], [2.02, 10.113, 13.072], [8.641, 9.618, 8.092], [7.549, 8.554, 5.24], [4.685, 1.403, 11.318], [3.551, 2.499, 11.675], [0.167, 6.698, 8.626], [8.772, 8.165, 7.39], [3.753, 8.69, 9.067], [2.894, 10.004, 9.486], [9.89, 0.076, 7.813], [1.266, 2.953, 10.179], [5.372, 1.002, 12.737], [0.75, 8.021, 7.83], [9.842, 7.092, 11.678], [1.008, 9.586, 11.965], [2.434, 0.303, 8.126], [7.366, 8.638, 10.629], [7.038, 9.949, 14.278], [2.468, 3.586, 11.041], [3.363, 4.478, 10.031], [5.025, 7.752, 8.651], [9.002, 6.321, 5.422], [5.937, 1.992, 10.388], [10.246, 2.674, 7.964], [9.494, 1.332, 11.924], [6.013, 2.256, 8.797], [0.489, 8.047, 12.349], [3.163, 4.462, 7.203], [10.179, 2.929, 9.628], [2.079, 4.371, 12.402], [6.604, 9.611, 11.632], [3.552, 1.296, 5.882], [1.809, 5.321, 6.9], [10.068, 10.326, 12.067], [9.44, 5.14, 6.45], [1.423, 5.681, 8.453], [2.34, 0.419, 6.516], [1.141, 5.473, 15.651], [8.935, 7.883, 5.781], [7.305, 10.165, 7.367], [1.63, 9.633, 10.434], [1.307, 4.743, 17.124], [4.047, 4.688, 8.595], [1.264, 8.144, 6.281], [5.156, 1.198, 7.9], [0.493, 4.634, 6.18], [6.248, 7.798, 9.766], [6.817, 0.154, 12.886], [9.358, 4.163, 10.16], [9.471, 5.82, 7.927], [0.996, 1.225, 6.11], [10.416, 8.448, 5.377], [9.592, 5.778, 12.52], [2.024, 6.709, 6.034], [6.22, 2.295, 5.772], [6.49, 9.203, 6.319], [7.465, 2.416, 8.088], [5.609, 8.139, 7.175], [10.313, 7.037, 10.127], [2.268, 9.375, 5.994], [9.519, 1.594, 10.317], [5.518, 10.246, 5.585], [4.378, 5.037, 24.71], [2.45, 0.255, 19.891], [6.862, 10.286, 22.942], [8.337, 3.286, 24.329], [9.591, 6.795, 20.639], [5.507, 8.51, 21.188], [2.245, 8.807, 17.565], [1.612, 3.283, 22.943], [4.38, 8.535, 24.706], [6.86, 3.287, 22.946], [9.585, 3.294, 22.742], [4.38, 1.536, 24.707], [3.045, 5.181, 20.719], [5.748, 5.037, 23.237], [4.338, 10.288, 22.75], [8.913, 2.176, 15.803], [8.25, 7.619, 11.538], [1.613, 6.783, 22.945], [1.938, 1.531, 24.757], [9.632, 1.538, 24.695], [0.031, 1.587, 20.981], [0.499, 5.033, 23.228], [2.612, 3.076, 19.412], [7.192, 8.537, 24.758], [1.937, 5.03, 24.758], [0.901, 1.764, 17.13], [0.339, 6.721, 19.017], [5.092, 1.461, 20.832], [1.155, 1.551, 19.116], [0.502, 8.532, 23.226], [4.334, 6.788, 22.751], [5.616, 3.47, 19.024], [0.294, 8.592, 21.086], [0.028, 3.436, 18.978], [10.072, 3.316, 16.773], [0.193, 6.77, 15.806], [6.968, 5.473, 18.27], [0.503, 1.532, 23.225], [7.193, 1.535, 24.756], [3.141, 8.194, 20.13], [8.342, 5.242, 20.101], [9.308, 10.124, 20.573], [4.326, 3.473, 20.531], [1.938, 8.534, 24.757], [2.586, 5.85, 15.027], [6.862, 6.786, 22.947], [1.615, 10.283, 22.94], [1.671, 5.042, 19.212], [5.572, 5.265, 13.249], [5.624, 6.92, 19.077], [9.631, 5.038, 24.702], [9.346, 3.486, 20.62], [9.633, 8.534, 24.698], [8.338, 6.784, 24.33], [4.333, 3.291, 22.752], [9.585, 6.787, 22.741], [7.191, 5.036, 24.76], [3.083, 3.282, 24.336], [8.339, 10.284, 24.327], [5.75, 1.535, 23.235], [9.588, 10.286, 22.741], [3.085, 10.282, 24.333], [10.445, 10.283, 18.967], [6.42, 1.458, 19.066], [5.075, 9.749, 18.833], [4.41, 6.693, 20.683], [3.084, 6.782, 24.336], [5.751, 8.536, 23.235], [4.134, 10.017, 20.584], [5.55, 5.021, 21.178], [0.333, 5.048, 21.093], [3.98, 8.041, 17.891], [5.855, 5.228, 16.675], [10.349, 2.376, 12.771], [3.241, 6.064, 18.232], [6.393, 2.972, 15.224], [6.551, 1.375, 17.179], [3.862, 4.953, 16.564], [7.678, 10.347, 19.357], [1.388, 8.854, 19.346], [4.488, 7.96, 16.045], [8.682, 4.748, 17.291], [8.319, 8.304, 20.662], [7.96, 2.32, 19.989], [3.827, 3.473, 15.182], [7.159, 4.934, 11.175], [6.799, 8.533, 19.436], [9.644, 6.532, 17.419], [7.894, 7.273, 17.884], [2.122, 8.45, 15.045], [3.725, 4.756, 13.676], [0.354, 4.208, 14.936], [1.997, 1.901, 14.472], [0.138, 4.253, 12.914], [6.45, 7.128, 14.753], [8.469, 10.379, 16.599]]}, "structure_after_r2SCAN": {"cell_angstrom": [10.5, 10.5, 30.0], "elements": "O Si O O Si Si O O O O O Si O Si O Si O O Si O O O O Si Si O Si O Si O Si O O O Si Si O O Si O O O Si O Si O Si Si Si O O O Si Si O O O Si O O O O O O O Si O O O O O O O O O Hf Hf O O O O O O O O Hf O O O O O O O Hf O O O O O O Hf Hf O O O O Hf O Hf Hf O O O Hf Hf O O O O Hf O O O Hf O Hf O O O Hf Hf Hf O Hf O Hf O Hf Hf Hf Hf O O Hf O O O Ba O Mg O Mg O O O O O Ba Mg Mg O Ba Mg O Ba Mg Ba Ba", "tags": "100000110010011000101101101111001010101110010001001100001110001000001010212211122222122112221212211112211111122111121221112122222222221111221111111111111111111111111111", "positions_angstrom": [[8.362, 9.433, 9.647], [5.124, 1.172, 6.262], [5.323, 3.706, 8.6], [8.865, 1.651, 5.965], [7.66, 2.62, 6.484], [10.136, 1.412, 6.935], [7.866, 1.259, 12.387], [3.885, 0.307, 10.418], [8.237, 4.099, 6.232], [4.528, 6.225, 8.606], [1.926, 10.209, 12.848], [8.641, 9.618, 8.092], [7.549, 8.554, 5.24], [4.669, 1.373, 11.303], [3.612, 2.524, 11.668], [0.167, 6.698, 8.626], [8.772, 8.165, 7.39], [3.753, 8.69, 9.067], [2.865, 9.988, 9.468], [9.89, 0.076, 7.813], [1.409, 2.65, 10.081], [5.327, 0.959, 12.728], [0.75, 8.021, 7.83], [9.768, 7.11, 11.656], [0.907, 9.592, 11.81], [2.434, 0.303, 8.126], [7.333, 8.65, 10.588], [7.066, 9.816, 14.098], [2.475, 3.485, 10.962], [3.317, 4.448, 9.981], [5.025, 7.752, 8.651], [9.002, 6.321, 5.422], [5.924, 1.948, 10.372], [10.246, 2.674, 7.964], [9.41, 1.298, 11.827], [6.013, 2.256, 8.797], [0.446, 8.055, 12.285], [3.163, 4.462, 7.203], [10.315, 2.867, 9.628], [1.998, 4.317, 12.242], [6.487, 9.638, 11.497], [3.552, 1.296, 5.882], [1.809, 5.321, 6.9], [9.936, 10.266, 11.883], [9.44, 5.14, 6.45], [1.423, 5.681, 8.453], [2.34, 0.419, 6.516], [1.164, 5.459, 15.31], [8.935, 7.883, 5.781], [7.305, 10.165, 7.367], [1.548, 9.564, 10.301], [1.305, 4.769, 16.813], [4.047, 4.688, 8.595], [1.264, 8.144, 6.281], [5.156, 1.198, 7.9], [0.493, 4.634, 6.18], [6.259, 7.758, 9.734], [6.768, 0.118, 12.786], [9.811, 4.177, 10.345], [9.471, 5.82, 7.927], [0.996, 1.225, 6.11], [10.416, 8.448, 5.377], [9.479, 5.797, 12.48], [2.024, 6.709, 6.034], [6.22, 2.295, 5.772], [6.49, 9.203, 6.319], [7.465, 2.416, 8.088], [5.609, 8.139, 7.175], [10.213, 7.069, 10.092], [2.268, 9.375, 5.994], [9.421, 1.643, 10.232], [5.518, 10.246, 5.585], [3.996, 5.015, 24.263], [2.111, 0.304, 19.493], [6.48, 10.264, 22.496], [7.955, 3.264, 23.883], [9.351, 6.829, 20.204], [5.166, 8.519, 20.763], [2.065, 8.825, 17.126], [1.231, 3.261, 22.497], [3.998, 8.513, 24.26], [6.478, 3.265, 22.5], [9.203, 3.273, 22.295], [3.999, 1.514, 24.26], [2.692, 5.198, 20.394], [5.366, 5.015, 22.79], [3.956, 10.266, 22.303], [8.694, 2.259, 15.503], [8.185, 7.668, 11.548], [1.231, 6.761, 22.499], [1.556, 1.509, 24.31], [9.25, 1.516, 24.249], [-0.468, 1.58, 20.487], [0.117, 5.012, 22.782], [2.121, 3.091, 19.168], [6.81, 8.516, 24.311], [1.555, 5.009, 24.312], [0.687, 1.801, 16.738], [0.125, 6.788, 18.588], [4.792, 1.465, 20.511], [0.794, 1.567, 18.704], [0.12, 8.51, 22.78], [3.952, 6.766, 22.305], [4.801, 3.191, 18.408], [0.006, 8.584, 20.655], [-0.352, 3.455, 18.514], [9.893, 3.422, 16.343], [0.255, 6.787, 15.372], [6.963, 5.814, 17.759], [0.121, 1.51, 22.779], [6.811, 1.513, 24.31], [2.869, 8.245, 19.715], [8.062, 5.369, 19.559], [9.04, 10.113, 20.145], [3.909, 3.418, 20.134], [1.556, 8.512, 24.311], [2.633, 5.829, 14.757], [6.48, 6.764, 22.501], [1.233, 10.262, 22.494], [1.376, 5.059, 18.889], [5.549, 5.196, 12.923], [5.513, 7.088, 18.631], [9.249, 5.017, 24.256], [8.924, 3.506, 20.114], [9.251, 8.513, 24.251], [7.956, 6.762, 23.884], [3.951, 3.27, 22.305], [9.203, 6.765, 22.295], [6.809, 5.014, 24.313], [2.701, 3.26, 23.889], [7.957, 10.263, 23.881], [5.368, 1.514, 22.789], [9.206, 10.265, 22.295], [2.703, 10.26, 23.886], [10.148, 10.24, 18.507], [5.987, 1.488, 18.547], [4.795, 9.892, 18.469], [4.126, 6.648, 20.146], [2.703, 6.76, 23.889], [5.369, 8.515, 22.788], [3.771, 10.056, 20.212], [5.212, 4.958, 20.666], [-0.038, 5.027, 20.639], [3.828, 8.144, 17.512], [5.74, 5.274, 16.349], [10.303, 2.291, 12.675], [3.167, 6.122, 18.076], [6.294, 3.039, 14.903], [6.295, 1.253, 16.703], [3.797, 4.777, 16.475], [7.378, 10.518, 19.12], [1.13, 8.837, 18.881], [4.454, 8.116, 15.716], [8.62, 4.961, 16.766], [8.043, 8.285, 20.109], [7.447, 2.648, 19.289], [3.772, 3.437, 14.975], [7.102, 4.981, 11.069], [6.421, 8.766, 19.204], [9.596, 6.705, 16.873], [7.794, 7.484, 17.108], [2.157, 8.397, 14.61], [3.697, 4.71, 13.475], [0.346, 4.21, 14.609], [1.977, 1.873, 14.359], [0.025, 4.2, 12.493], [6.416, 7.175, 14.487], [8.365, 10.395, 16.345]]}, "run_times": ["melt and quench of 2 cells with the learned potential PET-MAD, 64 runs (168 atoms): 2,081 to 5,093 s each on 4 vCPUs (AMD EPYC, Intel Xeon).", "r²SCAN relaxation, 127 runs (168 atoms): 87 to 958 s each on 16 vCPUs (AMD EPYC, Intel Xeon).", "HSE06 single point, 4 runs (168 atoms): 447 to 773 s each on 16 vCPUs (AMD EPYC, Intel Xeon)."]}